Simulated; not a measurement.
{"formula": "LiBiHg2S4", "space_group": "I-42m", "property": "Bader charges", "method": {"name": "r²SCAN+rVV10, with Bader's analysis of the density", "program": "our DFT code", "known_error": "In our tests on over 100 crystals, our DFT code's and VASP's mean charges of an element differed by 0.01 e in the median, and by about 0.3 e at most, in perchlorates, where our DFT code's match a calculation with all the electrons."}, "notes": ["A Bader charge is not an oxidation state: in a salt it's usually smaller, and in an alloy it also counts how the atoms share the space.", "Our own script averages the atoms' charges, and gives any maximum of the density on a bond between two like atoms of a non-metal or metalloid to those atoms.", "The values leave out spin–orbit coupling.", "The remaining notes are on the crystal's structure and ground state.", "Without spin–orbit coupling, the gap in r²SCAN+rVV10 of a compound of Pb, Bi or Po can be far wider than the real one, as it is in PbTe and Bi₂Te₃.", "With spin–orbit coupling a gap in r²SCAN+rVV10 is usually too narrow, so it needn't be nearer the real one than the gap without."], "structure": {"cell": {"a": 5.893, "c": 11.809}, "sites": [["Li", "2a", 0, 0, 0], ["Bi", "2b", 0, 0, 0.5], ["Hg", "4d", 0, 0.5, 0.25], ["S", "8i", 0.2286, 0.2286, 0.125]], "relaxed_in": "r²SCAN+rVV10", "starting_structure": "a calculated one from the Alexandria database"}, "values": {"mean_charges_e": {"Li": 0.88, "Bi": 1.31, "Hg": 0.58, "S": -0.84}, "mean_basin_volumes_Å3": {"Li": 3.6, "Bi": 27.7, "Hg": 25.4, "S": 30.8}}, "ground_state": {"method": "r²SCAN+rVV10", "program": "our DFT code", "energy_above_hull_meV_per_atom": 108, "magnetic_order": "none"}, "run_times": {"this_property": ["Our DFT code, r²SCAN+rVV10 single point with Bader charges (8 atoms, 200 k-points): 15 s on 4 vCPUs (AMD EPYC)."]}}